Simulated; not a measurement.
{"formula": "Sr2Ni4GeAs3", "space_group": "P-4m2", "property": "Bader charges", "method": {"name": "r²SCAN, with Bader's analysis of the density", "program": "our DFT code", "known_error": "In our tests on over 100 crystals, our DFT code's and VASP's mean charges of an element differed by 0.01 e in the median, and by about 0.3 e at most, in perchlorates, where our DFT code's match a calculation with all the electrons."}, "notes": ["Sites are numbered by element in the order of the structure's list, and are given only where an element's atoms differ by 0.05 e or more.", "A Bader charge is not an oxidation state: in a salt it's usually smaller, and in an alloy it also counts how the atoms share the space.", "Our own script averages the atoms' charges, and gives any maximum of the density on a bond between two like atoms of a non-metal or metalloid to those atoms.", "Electrons between the atoms, as in an electride, count as an atom's unless the density has a maximum there."], "values": {"mean_charges_e": {"Sr": 1.37, "Ni": -0.14, "Ge": -0.13, "As": -0.68}, "charges_of_unlike_sites_e": {"Ni1": -0.02, "Ni2": -0.01, "Ni3": -0.26, "As1": -0.51, "As2": -0.77}, "mean_basin_volumes_Å3": {"Sr": 16.9, "Ni": 14.1, "Ge": 17.9, "As": 21.0}}, "structure": {"cell": {"a": 4.187, "c": 9.757}, "sites": [["Sr", "2g", 0, 0.5, 0.2478], ["Ni", "1a", 0, 0, 0], ["Ni", "1b", 0.5, 0.5, 0], ["Ni", "2g", 0, 0.5, 0.6209], ["Ge", "1c", 0.5, 0.5, 0.5], ["As", "1d", 0, 0, 0.5], ["As", "2g", 0, 0.5, 0.8741]], "relaxed_in": "r²SCAN", "starting_structure": "a calculated one from the Alexandria database"}, "ground_state": {"method": "r²SCAN", "program": "our DFT code", "energy_above_hull_meV_per_atom": 42, "magnetic_order": "none"}, "run_times": {"this_property": ["Our DFT code, r²SCAN single point with Bader charges (10 atoms, 576 k-points): 66 s on 4 vCPUs (AMD EPYC)."]}}